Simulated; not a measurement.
{"formula": "AgV3O8", "space_group": "P2_1/m", "property": "elastic stiffness", "method": {"name": "r²SCAN, from the stresses under strains of about 1% with the atoms relaxed, at 0 K", "program": "dft", "known_error": "In our tests of r²SCAN on semiconductors and insulators without moments, the bulk modulus was typically 6% from the measured one (167 crystals), and the shear modulus 4%, mostly too high (57)."}, "notes": ["The constants are the independent ones, in Voigt's notation, with x along a and y in the plane of a and b.", "The first three moduli are a polycrystal's, as Hill's means of Reuss's and Voigt's bounds, and they give the sound speeds and the Debye temperature. The hydrostatic bulk modulus is a single crystal's, in the limit of zero pressure. The minimum conductivity is Cahill's estimate of what vibrations alone would carry in the same solid fully disordered, at high temperature, and isn't the crystal's.", "An elastically stable crystal can still have unstable vibrations.", "The remaining notes are on the crystal's structure and ground state.", "r²SCAN puts Cu's and Ag's filled d levels too high, so such a compound's gap is typically 0.8 to 1.5 eV too narrow, and can close."], "caution": "Some of these results are doubtful; see the notes after them.", "structure": {"cell": {"a": 7.245, "b": 3.559, "c": 12.131, "beta": 107.24}, "sites": [["Ag", "2e", 0.1879, 0.25, 0.184], ["V", "2e", 0.6839, 0.25, 0.042], ["V", "2e", 0.7395, 0.25, 0.3078], ["V", "2e", 0.8819, 0.25, 0.5766], ["O", "2e", 0.0456, 0.25, 0.4293], ["O", "2e", 0.1772, 0.25, 0.6742], ["O", "2e", 0.3983, 0.25, 0.9592], ["O", "2e", 0.524, 0.25, 0.2218], ["O", "2e", 0.6914, 0.25, 0.4484], ["O", "2e", 0.7823, 0.25, 0.6794], ["O", "2e", 0.8024, 0.25, 0.9473], ["O", "2e", 0.855, 0.25, 0.1752]], "relaxed_in": "r²SCAN", "starting_structure": "a calculated one from the Materials Project"}, "values": {"bulk_modulus_GPa": 60.9, "shear_modulus_GPa": 29.0, "young_modulus_GPa": 75.1, "poisson_ratio": 0.29, "elastically_stable": true, "elastic_constants_GPa": {"C11": 48.4, "C12": 26.2, "C13": 42.9, "C22": 206, "C23": 74.8, "C33": 147, "C44": 54.1, "C55": 19.6, "C66": 15.2, "C15": -4.1, "C25": -0.1, "C35": -3.6, "C46": 7.4}, "density_g_per_cm3": 4.32, "hydrostatic_bulk_modulus_GPa": 45.2, "bulk_modulus_bounds_GPa": [45.2, 76.6], "shear_modulus_bounds_GPa": [23.0, 35.0], "universal_anisotropy_index": 3.3, "bulk_over_shear_modulus": 2.1, "young_moduli_along_x_y_z_GPa": [35.3, 168, 95.4], "linear_compressibilities_along_x_y_z_per_TPa": [19.8, 2.36, -0.08], "longitudinal_sound_speed_km_per_s": 4.8, "transverse_sound_speed_km_per_s": 2.59, "mean_sound_speed_km_per_s": 2.89, "debye_temperature_K": 371, "minimum_lattice_thermal_conductivity_W_per_m_K": 1.0}, "ground_state": {"method": "r²SCAN", "program": "dft", "energy_above_hull_meV_per_atom": 0, "magnetic_order": "none"}, "notes_on_the_results": {"notes": ["The crystal is so anisotropic that its polycrystal's moduli are only a rough guide."]}, "run_times": {"this_property": ["r²SCAN relaxation in a fixed cell for the elastic constants, 5 runs (24 atoms, 180 k-points): from 2.0 min to 4.5 min (both of those: 7 steps) on 4 vCPUs, summing to 15 min.", "r²SCAN relaxation in a fixed cell for the elastic constants, 4 runs (24 atoms, 180 k-points): from 88 s (12 steps) to 2.7 min (11 steps) on 16 vCPUs (AMD EPYC), summing to 8.3 min.", "r²SCAN single point for the elastic constants (24 atoms, 180 k-points): 36 s on 4 vCPUs (Intel Xeon 6975P-C).", "Together these used 3.2 vCPU-hours."]}}